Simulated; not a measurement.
{"formula": "Mg3N2", "space_group": "Ia-3", "property": "barrier to an ion's migration", "of": {"ion": "Mg", "charge": 2, "mechanism": "interstitial", "path": "the easiest"}, "method": {"name": "r²SCAN in a supercell, on paths from nudged elastic bands in the learned potential PET-MAD", "program": "The DFT code, with UPET 0.3.1 and ASE 3.30 for the paths", "known_error": "For insulators' own interstitials we have compared only four barriers with measurements, and plain r²SCAN was 0.2 to 0.4 eV too low for F in three fluorites, and 0.06 for Ag in AgBr; the highest of those barriers is about 1.0 eV."}, "notes": ["The barrier is the least energy, above the lowest form of one isolated interstitial, at which the hops that were found join into an endless path. The energy to make the interstitial, its binding to other defects, and zero-point motion are left out.", "The supercell has 80 atoms and repeats every 9.9 Å, with the crystal's lattice held. The interstitial is made by adding Mg²⁺, against a uniform background charge, so no polaron goes with it.", "The potential's own figures, the hops' lengths, the neighbours at the saddle and the size corrections come from structures that the learned potential PET-MAD relaxed and DFT didn't. The potential was trained on r²SCAN, and has no notion of charge.", "Each energy has its own size correction, for the strain between the defect and its periodic copies, which the potential finds in a cell of 320 atoms.", "The search follows a limited number of forms and hops, and can miss a lower path.", "Fixed settings of the search for hops, unless a run says otherwise: BFGS relaxes the defect's forms to 0.015 eV/Å or for 150 steps, whichever comes first. Each hop is first relaxed halfway along, in up to 5 of the roomiest ways past the atoms in between. Only hops that may bear on a barrier, and a few more, get a band, by one of those ways. Another way gets one only if its middle lies below that band's top, so a lower way can be missed. A band starts with 5 to 9 images between its ends, and has springs of 1 eV/Å² and the improved tangent. FIRE moves it to 0.3 eV/Å or for 25 steps, and then, with its top image climbing and looser limits for the others, to 0.04 eV/Å or for 80 steps. A band that passes a resting place is split there. A top image that hasn't settled is then moved on its own, by BFGS. A hop is given up if its ends relax to other places, if over 0.12 eV/Å is left on its top image, or if an atom jumps over 2.2 Å between images. In a larger cell BFGS relaxes each form and saddle to 0.01 eV/Å or for 110 steps, with a saddle kept from moving along its band. Any band still running 120 minutes into the search is stopped, and so is any relaxation at 180 minutes.", "Fixed settings of DFT's correction of a hop: it takes up to 10 quasi-Newton steps, which start from the potential's force constants and move no atom over 0.2 Å. They end once the next is predicted to change the energy by under 0.02 eV, or 0.06 after the last that is allowed, and that change is added. A saddle whose first forces reach 0.15 eV/Å (rms) is also tested by a step off it, if any step is left.", "The remaining notes are on the crystal's structure and ground state.", "The gap in r²SCAN is typically 20 to 30% too narrow, by our tests."], "caution": "Some of these results are doubtful; see the notes after them.", "values": {"barrier_eV": 1.5, "path_crosses_the_crystal": "in all three directions", "hops_calculated_in_DFT": [{"between": "two like interstitial sites", "atoms_move_by_Å": [2.35, 2.25], "saddle_above_the_lowest_form_eV": 1.5}], "neighbours_of_the_ion_that_moves_farthest": {"at_the_limiting_saddle": "2 N at 1.96 to 2.01 Å and 5 Mg at 2.56 to 2.82 Å", "nearest_other_atom_there": "N at 2.65 Å", "nearest_N_there_had_they_not_moved": "1.91 to 1.98 Å", "nearest_N_when_it_is_on_its_lattice_site": "4 at 2.08 to 2.17 Å"}, "size_correction_in_the_barrier_eV": -0.01, "by_the_learned_potential_alone": {"barrier_eV": 1.41, "energies_along_the_limiting_hop_without_size_correction_eV": [0.0, 0.38, 1.08, 1.42, 1.38, 1.3, 1.01, 0.41, 0.0], "limiting_hop_bows_by_Å": 0.1}}, "structure": {"cell": {"a": 9.932}, "sites": [["Mg", "48e", 0.0978, 0.139, 0.6323], ["N", "8a", 0, 0, 0], ["N", "24d", 0.2808, 0, 0.25]], "relaxed_in": "r²SCAN", "starting_structure": "a calculated one from the Materials Project"}, "ground_state": {"method": "r²SCAN", "program": "dft", "energy_above_hull_meV_per_atom": 0, "magnetic_order": "none"}, "notes_on_the_results": {"notes": ["As the potential relaxes it, without DFT, the interstitial is at (0.14, 0.14, 0.14), with 4 N at 2.09 to 2.15 Å and 6 Mg at 2.50 to 2.53 Å.", "For the interstitial and the saddle, DFT's energy is that of a structure which the potential relaxed and DFT didn't, since DFT's forces on it were already small.", "On the potential's interstitial and saddle, r²SCAN found forces of 0.05 eV/Å (rms), for which the change from relaxing, under 0.02 eV, was only estimated.", "Of 9 candidate hops, the potential has a finished band for 7. With no correction for the cell's size, it has the limiting hop's top at 1.42 eV. The lowest hop that this calculation left to the potential is one of 3.84 Å along ⟨111⟩, with its top at 1.15 eV. Those with no finished band include one in which 2 atoms move, by 3.47 and 2.25 Å, whose roughly relaxed middle lies at 0.71 eV.", "In the supercell the potential has 1.42 eV for the saddle that limits its own easiest path, and on the same structures, with no atom moved, a second potential, PET-OMat, has 1.38 eV."]}, "run_times": {"this_property": ["The learned potential PET-MAD, relaxations and nudged elastic bands for an interstitial's hops, then single points of the smaller cell in PET-OMat (81 atoms, at least 7 paths, minima and saddles relaxed again with 321 atoms): 41 min on 16 vCPUs (Intel Xeon).", "The learned potential PET-MAD, finite-difference Hessian to precondition DFT's steps, 2 runs (81 atoms): 64 to 68 s each on 4 vCPUs (Intel Xeon).", "r²SCAN single point, 2 runs (81 atoms, 1 k-point, charged cell): 19 to 21 s each on 4 vCPUs (AMD EPYC).", "Together these used 11 vCPU-hours."]}}